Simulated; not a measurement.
{"formula": "Sc2S2.65Se0.35", "space_group": "Fddd", "property": "random alloy", "of": {"alloy": "Sc2(S1-xSex)3", "x": 0.117}, "method": {"name": "r²SCAN on a special quasirandom cell of 100 atoms, at 0 K and without the entropy of mixing; the gap is HSE06's without spin–orbit coupling, self-consistent on one k-point, plus what a dense mesh adds in the end members, and with degenerate band edges averaged", "program": "The DFT code, and icet 4.0 for the arrangement", "known_error": "In our tests on 150 semiconductors to which it gave 1 to 4 eV, HSE06 missed the measured gap by 0.3 eV on average, and was up to about 1 eV too narrow in ionic ones; in 15 alloys, mostly of tetrahedral semiconductors, its bowing was 0.2 eV off on average."}, "notes": ["The distances are means over each shared site's 4 nearest atoms.", "Se is spread evenly over 2 kinds of site, though real atoms may prefer one.", "Coordinates of k are in the reciprocal axes of the conventional cell."], "caution": "Some of these results are doubtful; see the notes after them.", "values": {"band_gap_eV": 1.89, "band_gap_with_spin_orbit_eV": 1.84, "gap_type": null, "valence_top_at": "Γ", "conduction_bottom_at": "zone-boundary point k = (0, 1, 0)", "least_direct_gap_eV": 1.92, "bowing_at_this_x_eV": 0.39, "bowing_with_spin_orbit_eV": 0.47, "end_members_gaps_in_this_structure_eV": {"Sc2S3": 1.99, "Sc2Se3": 1.46}, "mixing_energy_meV_per_atom": 2.8, "interaction_parameter_eV_per_shared_site": 0.046, "formation_energy_eV_per_atom": -2.168, "density_g_per_cm3": 3.1, "volume_Å3_per_atom": 21.68, "volume_above_vegards_law_percent": 0.0, "mean_nearest_neighbour_distances_Å": {"Sc–S": 2.58, "Sc–Se": 2.68}}, "structure": {"origin_choice": 2, "cell": {"a": 7.453, "b": 10.47, "c": 22.225}, "sites": [["Sc", "16g", 0.125, 0.125, 0.0415], ["Sc", "16g", 0.125, 0.125, 0.3773], [{"S": 0.883, "Se": 0.117}, "16e", 0.3656, 0.125, 0.125], [{"S": 0.883, "Se": 0.117}, "32h", 0.1169, 0.3706, 0.2057]], "relaxed_in": "r²SCAN", "starting_structure": "one between the relaxed Sc2S3 and Sc2Se3, both begun in the structure of Sc2S3, which is a calculated one from the Materials Project"}, "ground_state": {"method": "r²SCAN", "program": "dft", "energy_above_hull_meV_per_atom": 3}, "notes_on_the_results": {"notes": ["The direct and indirect gaps are too close to tell which is the smaller.", "The gap with spin–orbit coupling is HSE06's, less the 0.05 eV that the coupling takes from r²SCAN's gap in this cell.", "The structure is the supercell's average, in Sc2S3's symmetry, and the atoms lie up to 0.17 Å from its sites. A learned potential took the relaxation's first steps, and DFT finished it.", "The formation energy is relative to hcp Sc (ferromagnetic in r²SCAN, unlike the real metal; the moments lower that metal by about 40 meV per Sc atom), orthorhombic S₈ and trigonal Se."]}, "run_times": {"this_property": ["r²SCAN single point, 2 runs (20 atoms): 14 s (24 k-points, spin-polarised) and 22 s (96 k-points) on 16 vCPUs (Intel Xeon).", "r²SCAN relaxation (20 atoms, 24 k-points, 4 steps): 23 s on 16 vCPUs (Intel Xeon).", "r²SCAN single point with band energies, 2 runs (20 atoms, 24 k-points): 12 s (bands at 18 k-points) and 27 s (bands at 53 k-points) on 16 vCPUs (Intel Xeon).", "r²SCAN single point with band energies (20 atoms, 24 k-points, bands at 10 k-points): 25 s on 4 vCPUs (Intel Xeon).", "The learned potential PET-MAD, first guess at the structure, which DFT may not use (20 atoms): 12 s on 4 vCPUs (AMD EPYC).", "r²SCAN single point, 3 runs (20 atoms): from 23 s (40 k-points) to 40 s (25 k-points, spin-polarised) on 4 vCPUs (Intel Xeon), summing to 99 s.", "r²SCAN single point, 2 runs (20 atoms, 96 k-points): 15 to 22 s each on 16 vCPUs (Intel Xeon).", "r²SCAN relaxation, 2 runs (5 steps): 25 s (20 atoms, 48 k-points) and 2.2 min (100 atoms, 2×2×2 k-mesh) on 16 vCPUs (Intel Xeon).", "r²SCAN single point with band energies, 2 runs: 23 s (100 atoms, 1 k-point, bands at 2 k-points) and 26 s (20 atoms, 48 k-points, bands at 54 k-points) on 16 vCPUs (Intel Xeon).", "r²SCAN single point with band energies, 3 runs (20 atoms): from 9 s (5 k-points, bands at 2 k-points) to 33 s (48 k-points, bands at 8 k-points) on 4 vCPUs (Intel Xeon), summing to 56 s.", "The learned potential PET-MAD, relaxations of the shaken end members, with the choice of their supercell (100 atoms): 41 s on 4 vCPUs (AMD EPYC).", "HSE06 single point with band energies, 2 runs (20 atoms, bands at 2 k-points): 34 s (48 k-points) and 45 s (32 k-points) on 32 vCPUs (Intel Xeon).", "HSE06 single point with band energies, 2 runs (20 atoms, 5 k-points, bands at 2 k-points): 60 s to 2.3 min each on 16 vCPUs (Intel Xeon).", "icet and the learned potential PET-MAD, search for a special quasirandom structure, and its relaxation to start DFT from (100 atoms): 46 s on 4 vCPUs (AMD EPYC).", "r²SCAN+SOC single point with band energies, 2 runs (20 atoms, 5 k-points, bands at 2 k-points): 24 to 40 s each on 4 vCPUs (Intel Xeon).", "r²SCAN+SOC single point with band energies (100 atoms, 1 k-point, bands at 2 k-points): 2.5 min on 16 vCPUs (Intel Xeon).", "HSE06 single point with unfolded bands (100 atoms, 1 k-point, bands at 2 k-points): 35 min on 16 vCPUs (Intel Xeon).", "Together these used 14 vCPU-hours.", "Its runs, timed or not, include those on its pure end members."]}}